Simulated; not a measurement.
{"formula": "Y3Rh3Ga8", "space_group": "Immm", "property": "orbital make-up of the electronic states", "method": {"name": "r²SCAN, with Löwdin's projections of the states", "program": "our DFT code", "known_error": "In our tests on 61 crystals, our DFT code and VASP agreed within 0.05 eV on a centre and 1 point on a share nine times in ten, but another choice of orbitals often changes a share by 10 to 60% of itself, and typically moves a centre by 0.1 eV, or by 0.3 for an early metal's d and 0.7 for a metal's p."}, "notes": ["Our DFT code projects the states on free atoms' orbitals, made orthogonal by Löwdin's method, and our own script averages over energy, so counts and shares are approximate.", "A shell's centre is the mean energy of the middle 80% of its filled states, over all its element's atoms, and its marks are the means around their 10% and 90% points. Its count includes its share of the bonds, so a formally empty shell has one too.", "Energies are from the Fermi level, and states are counted down to −12 eV, or −17 for Y 4d, Ga 4s and Ga 4p. A shell may have gaps between its marks, so its centre is a mean and needn't be a level. Weight in a distant band can pull a mark far out, and the centre too.", "Densities of states are of both spins, and are converged to about 5%, except beside narrow peaks and in dips. Those at the Fermi level are averaged over about 0.1 eV, so beside a steep edge they take in its tail.", "The rest of the states lies in shells that aren't named, such as most elements' outer s, or in no orbital, as between the atoms. Most metals' empty p shells aren't projected on, so their neighbours' counts and shares take in part of that weight.", "The d shell of Y is wide enough to take in part of the neighbours' states, so its weight in the filled states and at the Fermi level can be too high."], "structure": {"cell": {"a": 4.171, "b": 9.724, "c": 12.303}, "sites": [["Y", "2a", 0, 0, 0], ["Y", "4i", 0, 0, 0.3285], ["Rh", "2d", 0.5, 0, 0.5], ["Rh", "4h", 0, 0.2236, 0.5], ["Ga", "8l", 0, 0.2832, 0.122], ["Ga", "8l", 0, 0.3688, 0.3297]], "relaxed_in": "r²SCAN", "starting_structure": "a calculated one from the Materials Project"}, "values": {"filled_shells": {"Y 4d": {"electrons_per_atom": 2.0, "centre_eV": -2.59, "lower_mark_eV": -7.1, "upper_mark_eV": -0.4}, "Rh 4d": {"electrons_per_atom": 8.4, "centre_eV": -2.58, "lower_mark_eV": -4.4, "upper_mark_eV": -1.1}, "Ga 4s": {"electrons_per_atom": 1.0, "centre_eV": -6.95, "lower_mark_eV": -9.6, "upper_mark_eV": -2.6}, "Ga 4p": {"electrons_per_atom": 2.2, "centre_eV": -3.3, "lower_mark_eV": -7.7, "upper_mark_eV": -0.6}}, "states_at_the_fermi_level_per_eV_per_atom": 0.51, "mean_states_per_eV_per_atom_in_ranges_from_the_fermi_level": {"−1.5 to 0 eV": 0.56, "−0.3 to 0 eV": 0.5, "0 to 0.3 eV": 0.42, "0 to 1.5 eV": 0.28}, "shares_at_the_fermi_level_percent": {"Ga 4p": 37, "Rh 4d": 29, "Y 4d": 25, "Ga 4s": 4, "the rest": 5}, "states_at_the_fermi_level_per_eV_per_atom_of_its_element": {"Y 4d": 0.59, "Rh 4d": 0.69, "Ga 4s": 0.031, "Ga 4p": 0.33}}, "ground_state": {"method": "r²SCAN", "program": "our DFT code", "energy_above_hull_meV_per_atom": 43, "magnetic_order": "none"}, "notes_on_the_results": {"notes": ["Within 1.5 eV of the Fermi level the density of states, per eV and atom and averaged over about 0.1 eV, is highest (0.89) at −1.45 eV. Within 1.5 eV of the Fermi level it is lowest (0.15) at +1.40 eV."]}, "run_times": {"this_property": ["Our DFT code, r²SCAN single point with density of states (14 atoms, 9×9×9 k-mesh, 17×17×17 k-mesh for the density of states): 97 s on 16 vCPUs (AMD EPYC)."]}}